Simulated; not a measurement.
{"material": "A monolayer of NbOCl₂, of NbOI₂'s type, at −2% strain along y (with x held)", "series": ["A monolayer of NbOCl₂: the strain along y (with x held) changes"], "method": "Plane-wave PAW DFT in VASP, with static nuclei and a dipole correction, for a free-standing layer. It's relaxed in r²SCAN+rVV10 at 700 eV and 8×6 k-points, and everything is relaxed again in each of r²SCAN, PBEsol and LDA. The strain is from each method's own relaxed lattice (positive is tensile), and is held. No larger cell was tried, so an antipolar or other form could lie lower. HSE06 gives single points on the r²SCAN+rVV10 structures, at 450 eV and 6×4 k-points. Levels are generalised Kohn–Sham ones, on the mesh and the lines of symmetry, or for HSE06 on its mesh and at the main method's edges and valleys. Spin–orbit coupling is left out unless it's named, and starts with spin were tried in r²SCAN+rVV10. The layer's type of structure is assumed, and it may never have been made in that form. The polar form is tested by shaking it and relaxing it again without symmetry, in one cell. A reversal is the same in every cell, on the polar form's lattice. Its path is a climbing-image elastic band without symmetry, by way of the lowest of several forms that lie midway between the polarities. Any other of those that lies under that band's top gets a band too, and the lowest top, to within 1%, is the barrier. It's tested for a lower way beside it, by its curvatures or, if it's a midway form, by a shake. HSE06's barrier is only the highest of its energies at the summits and wells of r²SCAN+rVV10's path, and not its own saddle's. Real layers switch by nuclei and moving walls, so the barrier gives no coercive field or Curie temperature. The FFT grids are set by hand, so that compared runs share them, and VASP warns wherever one is under its accurate size.", "definitions": "The layer has metal–oxygen chains along x, which halogens bridge along y, in a rectangular cell of 8 atoms. Its polar shift is the metals' along x, from midway between their oxygens. The pairing is the difference between the long and short metal–metal distances along y. The polarisation is the dipole per area, from Berry phases on the straight way from no shift, and the effective charge is a metal's share of that dipole over the shift. The barrier is the top of the path over the polar form, with that form's lattice held.", "known_errors": ["Against measurements, r²SCAN+rVV10's mean absolute error, as a share of their mean, is 0.4% for lattice constants (16 values; 8% in changes between like cases, with 15 of 16 the right way; mark met); 21% for polar displacements in the types of NbOI₂ and CuInP₂S₆ (8 values, mostly too low; 33% in changes between like cases, with 5 of 5 the right way; mark missed); 5% for the metals' pairing in NbOI₂'s type (3 values, mostly too high; 16% in changes between like cases, with 3 of 3 the right way; mark met); and it's right on whether one cell is polar, antipolar or centred for 17 of 17 compounds (mark met). The marks are our own, and were set beforehand. Nearly all those measurements are of bulk crystals, and some at room temperature. They don't include the lattices of SnS, SnSe, GeS or GeSe, on which the methods differ far more.", "Polarisations and barriers weren't checked against measurements. In an early sample of these monolayers, r²SCAN+rVV10's barriers differ from the RPA's by 4.6% (4 cases, mostly above, and 8% at worst). A barrier depends steeply on the lattice. Repeats with other shakes and four times the search found no lower form, and moved the relaxed barriers by up to 0.2 meV a cell in SnS, GeSe and In₂Se₃, and 2.5 meV (0.9%) in CuInP₂S₆.", "In an early sample, Quantum ESPRESSO differs from VASP by 0.1% (2 cases, mostly below, and 0.8% at worst) in the polarisation, and 3.0% (2 cases, and 47% at worst) in the barrier. Each such percentage is the sum of the differences' sizes over the sum of the values'. A later case can differ by more than the sample's worst.", "Band edges and gaps weren't checked against measurements. These methods' gaps, HSE06's included, are usually under a free layer's quasiparticle gap."], "verdict": {"r²SCAN+rVV10": "The polar form is a local minimum.", "r²SCAN": "The polar form is a local minimum.", "PBEsol": "The polar form is a local minimum.", "LDA": "The polar form is a local minimum.", "methods_agree_on_whether_it_has_a_stable_polar_form": "yes"}, "form_relaxed_from_a_polar_start": {"r²SCAN+rVV10": {"lattice_A": [3.866, 6.547], "thickness_A": 3.92, "polar_shift_A": 0.119, "pairing_A": 0.76}, "r²SCAN": {"lattice_A": [3.881, 6.578], "thickness_A": 3.92, "polar_shift_A": 0.134, "pairing_A": 0.775}, "PBEsol": {"lattice_A": [3.868, 6.517], "thickness_A": 3.88, "polar_shift_A": 0.117, "pairing_A": 0.727}, "LDA": {"lattice_A": [3.821, 6.459], "thickness_A": 3.87, "polar_shift_A": 0.064, "pairing_A": 0.706}, "r²SCAN+rVV10_bonds_A": ["Nb: 1 O at 1.82, 1 O at 2.05, 2 Cl at 2.44, 2 Cl at 2.51"], "tension_along_x_and_y_N_per_m": {"r²SCAN+rVV10": [-0.1, -1.54], "r²SCAN": [-0.11, -1.53], "PBEsol": [-0.1, -1.38], "LDA": [-0.07, -1.37]}, "polarisation_pC_per_m": {"r²SCAN+rVV10": 148.0, "r²SCAN": 162.0, "PBEsol": 151.0, "LDA": 89.0, "HSE06": 145.0}, "effective_charge_e": {"r²SCAN+rVV10": 9.8, "r²SCAN": 9.7, "PBEsol": 10.1, "LDA": 10.7, "HSE06": 9.6}, "gap_eV": {"r²SCAN+rVV10": 1.08, "r²SCAN": 1.126, "PBEsol": 0.725, "PBEsol with spin–orbit coupling": 0.724, "LDA": 0.595, "HSE06": 1.836}, "valence_and_conduction_edges_against_the_vacuum_above_eV": {"r²SCAN+rVV10": [-6.261, -5.181], "r²SCAN": [-6.265, -5.14], "PBEsol": [-5.865, -5.14], "PBEsol with spin–orbit coupling": [-5.866, -5.142], "LDA": [-6.045, -5.45], "HSE06": [-6.728, -4.892]}, "their_places": {"r²SCAN+rVV10": ["S", "Y"], "PBEsol with spin–orbit coupling": ["S", "Y"], "HSE06": ["S", "Y"]}}, "other_forms'_energies_on_that_lattice_meV_per_cell": {"with no polar shift": {"r²SCAN+rVV10": 39.15, "r²SCAN": 59.16, "PBEsol": 37.27, "LDA": 4.04, "HSE06": 79.53}, "with the cell's two metals shifted opposite ways": {"r²SCAN+rVV10": 11.1, "r²SCAN": 12.68, "PBEsol": 11.49, "LDA": 3.55}}, "reversal_with_the_lattice_held": {"barrier_meV_per_cell": {"r²SCAN+rVV10": 22.36, "r²SCAN": 32.41, "PBEsol": 21.57, "LDA": 3.55, "HSE06": 43.72}, "methods_agree_that_the_top_is_above_the_polar_form": "yes", "route": {"r²SCAN+rVV10": "By the form with the cell's two metals shifted opposite ways, with a top on each side of that.", "r²SCAN": "By the form with the cell's two metals shifted opposite ways, with a top on each side of that.", "PBEsol": "By the form with the cell's two metals shifted opposite ways, with a top on each side of that.", "LDA": "By the form with the cell's two metals shifted opposite ways, which is its top to within 0.5 meV."}, "r²SCAN+rVV10_path": {"note": "The second half is the first one's image.", "distance_over_all_atoms_A": [0.0, 0.04, 0.1, 0.15, 0.22, 0.27], "energy_meV_per_cell": [0.0, 2.8, 13.9, 22.4, 13.7, 11.1], "polar_shift_A": [0.12, 0.11, 0.09, 0.05, 0.01, 0.0], "bonds_at_the_top_A": ["Nb: 1 O at 1.82, 1 O at 2.05, 2 Cl at 2.44, 2 Cl at 2.51", "Nb: 1 O at 1.92, 1 O at 1.95, 2 Cl at 2.44, 2 Cl at 2.51"], "largest_force_left_at_the_top_eV_per_A": 0.019}}, "r²SCAN+rVV10_structure_relaxed_from_a_polar_start": {"cell_A": [[3.8656, 0.0, 0.0], [0.0, 6.5466, 0.0], [0.0, 0.0, 18.0]], "fractional_positions": {"Nb": "0.0402 0.7790 0.5000; 0.0402 0.2210 0.5000", "O": "0.5094 0.7691 0.5000; 0.5094 0.2309 0.5000", "Cl": "0.0041 0.0000 0.6090; 0.0041 0.0000 0.3910; 0.9972 0.5000 0.5954; 0.9972 0.5000 0.4046"}}, "run_times": ["r²SCAN+rVV10 relaxation in VASP, 4 runs (8 atoms): 377 to 1,454 s each on 16 vCPUs (AMD EPYC).", "r²SCAN+rVV10 single point and bands in VASP (8 atoms): 930 s on 32 vCPUs (AMD EPYC).", "r²SCAN+rVV10 relaxation in VASP, 3 runs (8 atoms): 707 to 1,468 s each on 32 vCPUs (AMD EPYC, Intel Xeon).", "r²SCAN+rVV10 elastic band in VASP, 3 runs (8 atoms): 2,029 to 3,067 s each on 32 vCPUs (AMD EPYC, Intel Xeon).", "r²SCAN+rVV10 Berry phases in VASP (8 atoms): 825 s on 32 vCPUs (AMD EPYC).", "r²SCAN relaxation in VASP, 4 runs (8 atoms): 351 to 2,658 s each on 16 vCPUs (AMD EPYC, Intel Xeon).", "r²SCAN single point and bands in VASP (8 atoms): 381 s on 32 vCPUs (AMD EPYC).", "r²SCAN relaxation in VASP, 3 runs (8 atoms): 649 to 1,156 s each on 32 vCPUs (AMD EPYC).", "r²SCAN elastic band in VASP, 3 runs (8 atoms): 1,894 to 3,797 s each on 32 vCPUs (AMD EPYC, Intel Xeon).", "r²SCAN Berry phases in VASP (8 atoms): 1,100 s on 32 vCPUs (AMD EPYC).", "PBEsol relaxation in VASP, 6 runs (8 atoms): 376 to 1,161 s each on 16 vCPUs (AMD EPYC, Intel Xeon).", "PBEsol single point and bands in VASP (8 atoms): 394 s on 16 vCPUs (AMD EPYC).", "PBEsol single point and bands with spin–orbit coupling in VASP (8 atoms): 1,296 s on 32 vCPUs (Intel Xeon).", "PBEsol elastic band in VASP, 2 runs (8 atoms): 1,870 to 2,597 s each on 32 vCPUs (AMD EPYC).", "PBEsol Berry phases in VASP (8 atoms): 396 s on 32 vCPUs (Intel Xeon).", "LDA relaxation in VASP, 6 runs (8 atoms): 234 to 1,578 s each on 16 vCPUs (AMD EPYC).", "LDA single point and bands in VASP (8 atoms): 825 s on 16 vCPUs (Intel Xeon).", "LDA elastic band in VASP, 4 runs (8 atoms): 1,529 to 2,306 s each on 32 vCPUs (AMD EPYC).", "LDA Berry phases in VASP (8 atoms): 634 s on 32 vCPUs (AMD EPYC).", "HSE06 single point in VASP, 4 runs (8 atoms): 825 to 1,126 s each on 32 vCPUs (AMD EPYC, Intel Xeon).", "r²SCAN+rVV10 single points with spin in VASP (8 atoms): 954 s on 32 vCPUs (AMD EPYC).", "r²SCAN+rVV10 single points with spin in VASP (8 atoms): 1,716 s on 16 vCPUs (AMD EPYC).", "HSE06 Berry phases in VASP (8 atoms): 1,389 s on 16 vCPUs (AMD EPYC)."]}